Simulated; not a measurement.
{"formula": "Ag3O", "space_group": "P2_1/m", "property": "orbital make-up of the electronic states", "method": {"name": "r²SCAN, with Löwdin's projections of the states", "program": "our DFT code", "known_error": "In our tests on 61 crystals, our DFT code and VASP agreed within 0.05 eV on a centre and 1 point on a share nine times in ten, but another choice of orbitals often changes a share by 10 to 60% of itself, and typically moves a centre by 0.1 eV, or by 0.3 for an early metal's d and 0.7 for a metal's p."}, "notes": ["Our DFT code projects the states on free atoms' orbitals, made orthogonal by Löwdin's method, and our own script averages over energy, so counts and shares are approximate.", "A shell's centre is the mean energy of the middle 80% of its filled states, over all its element's atoms, and its marks are the means around their 10% and 90% points. Its count includes its share of the bonds, so a formally empty shell has one too.", "What a shell has below the lowest energy that is counted, as in the 2s bands of N, O and F, is left out, so its count can be short.", "Energies are from the Fermi level, and states are counted down to −12 eV. A shell may have gaps between its marks, so its centre is a mean and needn't be a level. Weight in a distant band can pull a mark far out, and the centre too.", "Densities of states are of both spins, and are converged to about 5%, except beside narrow peaks and in dips. Those at the Fermi level are averaged over about 0.1 eV, so beside a steep edge they take in its tail."], "caution": "Some of these results are doubtful; see the notes after them.", "structure": {"cell": {"a": 6.187, "b": 2.985, "c": 6.733, "beta": 104.16}, "sites": [["Ag", "2e", 0.0833, 0.25, 0.3604], ["Ag", "2e", 0.2167, 0.25, 0.952], ["Ag", "2e", 0.6079, 0.25, 0.3312], ["O", "2e", 0.6898, 0.25, 0.7747]], "relaxed_in": "r²SCAN", "starting_structure": "a calculated one from the Alexandria database"}, "values": {"filled_shells": {"Ag 4d": {"electrons_per_atom": 9.8, "centre_eV": -3.87, "lower_mark_eV": -5.4, "upper_mark_eV": -2.3}, "O 2p": {"electrons_per_atom": 5.1, "centre_eV": -3.15, "lower_mark_eV": -5.8, "upper_mark_eV": -0.7}}, "states_at_the_fermi_level_per_eV_per_atom": 0.13, "mean_states_per_eV_per_atom_in_ranges_from_the_fermi_level": {"−1.5 to 0 eV": 0.52, "−0.3 to 0 eV": 0.19, "0 to 0.3 eV": 0.13, "0 to 1.5 eV": 0.15}, "shares_at_the_fermi_level_percent": {"O 2p": 37, "Ag 4d": 22, "the rest": 40}, "states_at_the_fermi_level_per_eV_per_atom_of_its_element": {"Ag 4d": 0.039, "O 2p": 0.19}}, "ground_state": {"method": "r²SCAN", "program": "our DFT code", "energy_above_hull_meV_per_atom": 49, "magnetic_order": "none"}, "notes_on_the_results": {"notes": ["Within 1.5 eV of the Fermi level the density of states, per eV and atom and averaged over about 0.1 eV, is highest (0.87) at the lower end of that range. Within 1.5 eV of the Fermi level it is lowest (0.13) at +0.05 eV.", "The rest of the states lies in shells that aren't named, such as most elements' outer s, or in no orbital, as between the atoms. At the Fermi level it is so large that the named shells are a poor description. Most metals' empty p shells aren't projected on, so their neighbours' counts and shares take in part of that weight.", "The remaining notes are on the crystal's structure and ground state.", "The crystal lies 49 meV per atom above another structure of this formula, a measured one (COD 7109278) in space group P-31m."]}, "run_times": {"this_property": ["Our DFT code, r²SCAN single point with density of states (8 atoms, 432 k-points, 2,420-point k-mesh for the density of states): 40 s on 16 vCPUs (Intel Xeon)."]}}